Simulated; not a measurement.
{"formula": "La3ZnN3", "space_group": "P4/mmm", "property": "band gap", "method": {"name": "HSE06, without phonons or spin–orbit coupling", "program": "dft", "known_error": "In our tests HSE06 closed several narrow gaps, of up to 0.3 eV, and an optical one of 0.75 eV. A zero can also be false where the real crystal has a lower symmetry."}, "notes": ["The calculation keeps the crystal's symmetry, so it could miss a gap that needs orbitals or charges to order, or atoms to pair."], "structure": {"cell": {"a": 3.77, "c": 8.954}, "sites": [["La", "1a", 0, 0, 0], ["La", "2h", 0.5, 0.5, 0.2853], ["Zn", "1b", 0, 0, 0.5], ["N", "1c", 0.5, 0.5, 0], ["N", "2g", 0, 0, 0.2813]], "relaxed_in": "r²SCAN", "starting_structure": "a calculated one from the Alexandria database"}, "values": {"band_gap_eV": 0.0}, "ground_state": {"method": "r²SCAN", "program": "dft", "energy_above_hull_meV_per_atom": 96, "band_gap_eV": 0.0, "magnetic_order": "none"}, "run_times": {"this_property": ["HSE06 single point with band energies (7 atoms, 147 k-points, bands at 8 k-points): 22 s on 16 vCPUs (AMD EPYC)."]}}